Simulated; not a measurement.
{"formula": "Cu9Al2Ge", "space_group": "P4/mmm", "property": "electric field gradients and quadrupole couplings", "method": {"name": "r²SCAN", "program": "dft", "known_error": "In our tests on 74 crystals, 83 quadrupole couplings of various elements lay typically 10% from the measured ones, and within 25% four times in five, though small ones can be far off."}, "notes": ["The gradients are for atoms at rest. Vzz is the tensor's principal value of largest size. A coupling is the size of eQVzz/h, for the isotope's tabulated quadrupole moment Q (Stone, IAEA, INDC(NDS)-0833, 2021). A site's number counts its element's sites in the structure's order."], "caution": "Some of these results are doubtful; see the notes after them.", "structure": {"cell": {"a": 3.652, "c": 10.936}, "sites": [["Cu", "1a", 0, 0, 0], ["Cu", "2e", 0, 0.5, 0.5], ["Cu", "2g", 0, 0, 0.3327], ["Cu", "4i", 0, 0.5, 0.1674], ["Al", "2h", 0.5, 0.5, 0.3342], ["Ge", "1c", 0.5, 0.5, 0]], "relaxed_in": "r²SCAN", "starting_structure": "a calculated one from the Alexandria database"}, "values": {"sites": {"Cu1": {"Vzz_1e21_V_per_m2": -2.73, "asymmetry": 0.0, "Vzz_axis": "along c", "isotope": "63Cu", "quadrupole_coupling_size_MHz": 14.5, "highest_NQR_line_MHz": 7.26}, "Cu2": {"Vzz_1e21_V_per_m2": -2.18, "asymmetry": 0.07, "Vzz_axis": "at right angles to c", "isotope": "63Cu", "quadrupole_coupling_size_MHz": 11.6, "highest_NQR_line_MHz": 5.79}, "Cu3": {"Vzz_1e21_V_per_m2": -2.66, "asymmetry": 0.0, "Vzz_axis": "along c", "isotope": "63Cu", "quadrupole_coupling_size_MHz": 14.1, "highest_NQR_line_MHz": 7.07}, "Cu4": {"Vzz_1e21_V_per_m2": -3.09, "asymmetry": 0.12, "Vzz_axis": "at right angles to c", "isotope": "63Cu", "quadrupole_coupling_size_MHz": 16.4, "highest_NQR_line_MHz": 8.24}, "Al": {"Vzz_1e21_V_per_m2": 0.0}, "Ge": {"Vzz_1e21_V_per_m2": null}}}, "ground_state": {"method": "r²SCAN", "program": "dft", "energy_above_hull_meV_per_atom": 21, "magnetic_order": "none"}, "notes_on_the_results": {"notes": ["In 10²¹ V/m², Vzz comes out as +0.93 (asymmetry 0.00) at Ge. That isn't given as a value, since it changes much with the k-points.", "At Cu1, a coarser mesh of k-points changes the gradient by 6%.", "At Cu2, a coarser mesh of k-points changes the gradient by 7%.", "By Löwdin's projections, Cu1's d orbitals hold 9.74 electrons, and dxy + dx²−y² − (dxz + dyz)/2 − dz² is −0.05, with z along the axis of Vzz; Cu3's d orbitals hold 9.75 electrons, and dxy + dx²−y² − (dxz + dyz)/2 − dz² is −0.03, with z along the axis of Vzz; Cu4's d orbitals hold 9.75 electrons, and dxy + dx²−y² − (dxz + dyz)/2 − dz² is −0.05, with z along the axis of Vzz. These counts move charge from anions to cations, so they compare only between sites with like neighbours, and to about 0.03 electron. A positive imbalance makes Vzz more positive, but uneven p orbitals, which aren't counted, often outweigh it.", "At Al, Vzz is under 0.005 in size, and is counted as zero."]}, "run_times": {"this_property": ["r²SCAN single point with electric field gradients (12 atoms, 1,296 k-points): 15 s on 16 vCPUs (AMD EPYC).", "r²SCAN single point with electric field gradients (12 atoms, 588 k-points): 19 s on 4 vCPUs (AMD EPYC).", "r²SCAN single point (12 atoms, 588 k-points): 25 s on 4 vCPUs (AMD EPYC).", "Together these used 6.9 vCPU-minutes."]}}